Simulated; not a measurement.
{"formula": "Na2PdCl5", "space_group": "Cmcm", "property": "Bader charges", "method": {"name": "r²SCAN+rVV10, with Bader's analysis of the density", "program": "our DFT code", "known_error": "In our tests on over 100 crystals, our DFT code's and VASP's mean charges of an element differed by 0.01 e in the median, and by about 0.3 e at most, in perchlorates, where our DFT code's match a calculation with all the electrons."}, "notes": ["Sites are numbered by element in the order of the structure's list, and are given only where an element's atoms differ by 0.05 e or more.", "A Bader charge is not an oxidation state: in a salt it's usually smaller, and in an alloy it also counts how the atoms share the space.", "Our own script averages the atoms' charges, and gives any maximum of the density on a bond between two like atoms of a non-metal or metalloid to those atoms.", "Electrons between the atoms, as in an electride, count as an atom's unless the density has a maximum there."], "caution": "The crystal's structure or ground state is in some doubt; see the notes after the results.", "structure": {"cell": {"a": 5.227, "b": 12.651, "c": 12.08}, "sites": [["Na", "8f", 0, 0.163, 0.0776], ["Pd", "4c", 0, 0.816, 0.25], ["Cl", "4c", 0, 0.3104, 0.25], ["Cl", "8f", 0, 0.0547, 0.6162], ["Cl", "8f", 0, 0.3133, 0.6099]], "relaxed_in": "r²SCAN+rVV10", "starting_structure": "a calculated one from the Open Quantum Materials Database"}, "values": {"mean_charges_e": {"Na": 0.88, "Pd": 0.92, "Cl": -0.54}, "charges_of_unlike_sites_e": {"Cl1": -0.52, "Cl2": -0.5, "Cl3": -0.58}, "mean_basin_volumes_Å3": {"Na": 9.2, "Pd": 14.1, "Cl": 31.4}}, "ground_state": {"method": "r²SCAN+rVV10", "program": "our DFT code", "energy_above_hull_meV_per_atom": 40, "magnetic_order": "none"}, "notes_on_the_results": {"notes": ["The basins leave out 5% of the cell, where the density is under 0.001 electrons per bohr³.", "The remaining notes are on the crystal's structure and ground state.", "In our runs, under 1% of the halogen-rich crystals that began from a measured structure were metals without moments. So the real crystal may distort, split its valences or take moments, and have a gap, though HSE06 seldom opened one in such a metal's own structure."]}, "run_times": {"this_property": ["Our DFT code, r²SCAN+rVV10 single point with Bader charges (16 atoms, 240 k-points): 30 s on 16 vCPUs (Intel Xeon)."]}}